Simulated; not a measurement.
{"formula": "Y6SbP3Se2", "space_group": "C2/m", "property": "relaxed structure and formation energy", "method": {"name": "r²SCAN", "program": "dft", "known_error": "On compounds other than oxides and halides in our tests, it missed measured formation enthalpies by 0.06 eV per atom and volumes by 1.6% on average. Its competing phases and elements may have used any of our builds. Put on one zero, their energies agreed within 0.13 meV per atom in nine of ten, but about one magnetic run in fifty ended in another state."}, "notes": ["A learned potential took the relaxation's first steps, and DFT finished it. No distortion of lower symmetry was looked for, except any that an order of spins or orbitals brings, so the crystal may be unstable against one.", "The values with spin–orbit coupling rest on a further run, with no atom moved. All the others leave it out.", "The hull is built from a list of measured and predicted phases of these elements, in the same method. Most of those were relaxed by a learned potential and then loosely by DFT, which in a few left the potential's cell as it was.", "In our tests the cohesive energies of 22 transition metals missed by 0.4 eV per atom on average, and a compound carries its elements' errors in proportion.", "The states at the Fermi level are averaged over about 0.1 eV.", "A label such as Y1 counts that element's sites, in the structure's order.", "Our list of phases has no other structure of this formula, so none was compared."], "structure": {"cell": {"a": 17.929, "b": 4.079, "c": 8.248, "beta": 104.1}, "sites": [["Y", "4i", 0.1625, 0, 0.5947], ["Y", "4i", 0.1728, 0, 0.0734], ["Y", "4i", 0.4963, 0, 0.2651], ["Sb", "2a", 0, 0, 0], ["P", "2c", 0, 0, 0.5], ["P", "4i", 0.3329, 0, 0.1685], ["Se", "4i", 0.3314, 0, 0.6632]], "relaxed_in": "r²SCAN", "before_relaxation": {"source": "a calculated one from the Alexandria database", "space_group": "C2/m", "cell": {"a": 17.967, "b": 4.083, "c": 8.263, "beta": 104.22}, "sites": [["Y", "4i", 0.1623, 0, 0.5952], ["Y", "4i", 0.1732, 0, 0.073], ["Y", "4i", 0.4962, 0, 0.2661], ["Sb", "2a", 0, 0, 0], ["P", "2c", 0, 0, 0.5], ["P", "4i", 0.3332, 0, 0.1684], ["Se", "4i", 0.3315, 0, 0.6633]]}}, "values": {"formation_energy_eV_per_atom": -1.9, "energy_above_hull_meV_per_atom": 20, "cohesive_energy_eV_per_atom": 5.44, "band_gap_eV": 0.0, "states_at_fermi_level_per_eV_per_atom": 0.31, "unenhanced_sommerfeld_coefficient_mJ_per_K2_per_mol_of_atoms": 0.73, "density_g_per_cm3": 5.14, "volume_Å3_per_atom": 24.38, "magnetic_order": "none", "formation_energy_with_spin_orbit_eV_per_atom": -1.9, "band_gap_with_spin_orbit_eV": 0.0, "states_at_fermi_level_with_spin_orbit_per_eV_per_atom": 0.31, "dimensions_of_bonding": 3, "is_polar": false, "nearest_neighbours_Å": {"Y–P": 2.79, "Y–Se": 2.94, "Y–Sb": 3.0}, "neighbours": {"Y1": "3 P (2 at 2.81 and 1 at 2.83 Å) and 3 Se (1 at 2.94 and 2 at 2.97 Å) [YP₃Se₃ octahedron, angles 86 to 93°]", "Y2": "3 P (1 at 2.79 and 2 at 2.84 Å), 2 Se at 2.99 Å and 1 Sb at 3.01 Å", "Y3": "3 P (2 at 2.80 and 1 at 2.84 Å), 1 Se at 3.00 Å and 2 Sb at 3.00 Å [YP₃Se, with angles of 91, 92, 93 and 175°]", "Sb": "6 Y (4 at 3.00 and 2 at 3.01 Å) [octahedron, angles 86 to 94°]", "P1 and P2": "6 Y at 2.79 to 2.84 Å", "Se": "6 Y at 2.94 to 3.00 Å"}, "shortest_distances_of_other_pairs_Å": {"Y–Y": 3.84}, "lowest_mixture_of_other_formulas": [{"formula": "Y3P2Se", "space_group": "P-3m1", "share_of_atoms": 0.5, "formation_energy_eV_per_atom": -2.01, "structure_is_from": "OQMD"}, {"formula": "Y2PSe", "space_group": "R-3m", "share_of_atoms": 0.333, "formation_energy_eV_per_atom": -2.048, "structure_is_by_analogy": true}, {"formula": "YSb", "space_group": "Fm-3m", "share_of_atoms": 0.167, "formation_energy_eV_per_atom": -1.399, "structure_is_from": "the Materials Project"}], "energy_above_that_mixture_meV_per_atom": 20}, "notes_on_the_results": {"notes": ["Through its 3 P and 3 Se, Y1 shares edges with 12 Y, and corners with 6 Y (Y–P/Se–Y 179 to 180°). Through its 3 P and 2 Se, Y2 shares edges with 8 Y, and corners with 9 Y (Y–P/Se–Y 93 to 180°). Through its 3 P and 1 Se, Y3 shares edges with 5 Y, and corners with 10 Y (Y–P/Se–Y 93 to 180°). That count leaves out Sb.", "The formation energy is relative to hcp Y (ferromagnetic in r²SCAN, unlike the real metal; the moments lower that metal by about 40 meV per Y atom), rhombohedral Sb, black P (measured enthalpies usually start from red P or else from white P, which lies higher) and trigonal Se.", "No lower state came from starting with parallel spins."]}, "run_times": {"relaxation_and_ground_state": ["The learned potential PET-MAD, first guess at the structure, which DFT may not use (12 atoms): 14 s on 4 vCPUs (AMD EPYC).", "r²SCAN single point, 2 runs (12 atoms): 14 s (135 k-points, light settings) and 18 s (36 k-points, spin-polarised) on 4 vCPUs (AMD EPYC).", "r²SCAN single point, 3 runs (12 atoms): from 11 s to 11 s (both of those: 135 k-points, spin-polarised, light settings) on 16 vCPUs (AMD EPYC), summing to 33 s.", "r²SCAN relaxation (12 atoms, 135 k-points, 5 steps): 16 s on 16 vCPUs (AMD EPYC).", "r²SCAN single point with band energies (12 atoms, 160 k-points, bands at 225 k-points): 17 s on 16 vCPUs (AMD EPYC).", "r²SCAN single point with density of states (12 atoms, 80 k-points, 640-point k-mesh for the density of states): 13 s on 16 vCPUs (AMD EPYC).", "r²SCAN+SOC single point with density of states (12 atoms, 80 k-points, 640-point k-mesh for the density of states): 52 s on 16 vCPUs (AMD EPYC).", "Together these used 38 vCPU-minutes."]}}